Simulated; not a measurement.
{"formula": "Na3U2NpS6", "space_group": "C2/m", "property": "altermagnetism and spin splitting", "method": {"name": "r²SCAN", "program": "dft", "known_error": "Its classing of a given order agreed with a second analysis for all 137 antiferromagnets in our tests, so it is as sure as the calculated order and structure."}, "notes": ["The values leave out spin–orbit coupling.", "The remaining notes are on the crystal's structure and ground state.", "A partly filled 5f shell has several states in r²SCAN, and a calculation can end in one that is up to 0.1 eV per atom above the lowest, with another gap and another ranking of the magnetic orders.", "The moments on uranium and neptunium are the spins alone, without the orbital moment, which opposes the spin and is usually as large or larger. The real moments on uranium and neptunium, and their order, may be quite different, or they may vanish.", "r²SCAN puts the filled 5f levels of uranium and neptunium too high and the empty ones too low, which can close a gap.", "r²SCAN can give a metal moments that are too large, or that the real one lacks, and can choose the wrong order."], "caution": "The crystal's structure or ground state is in some doubt; see the notes after the results.", "values": {"is_altermagnet": false, "largest_spin_moment_within_a_sphere_μB": 3.69}, "structure": {"cell": {"a": 17.782, "b": 4.06, "c": 8.172, "beta": 103.71}, "sites": [["Na", "2a", 0, 0, 0], ["Na", "4i", 0.3337, 0, 0.6653], ["U", "4i", 0.3333, 0, 0.1666], ["Np", "2c", 0, 0, 0.5], ["S", "4i", 0.164, 0, 0.5925], ["S", "4i", 0.17, 0, 0.0758], ["S", "4i", 0.4962, 0, 0.2578]], "relaxed_in": "r²SCAN", "starting_structure": "a calculated one from the Alexandria database"}, "ground_state": {"method": "r²SCAN", "program": "dft", "energy_above_hull_meV_per_atom": 1, "magnetic_order": "antiferromagnetic", "kind_of_order_is_decided_in_this_method": false}, "notes_on_the_results": {"notes": ["In the calculated order, spins are parallel out to 7.03 Å, and opposed in all of the Np–U pairs at 7.09 Å and in all of the U–U pairs at 7.09 Å. The real crystal's pattern can be another.", "It isn't an altermagnet, since a translation takes one spin's atoms to the other's, which makes the two spins' bands the same at every k-point. None of the orders that were searched is one.", "The remaining notes are on the crystal's structure and ground state.", "The magnetic order is undecided, since the lowest states are too close to rank with confidence.", "The ground state's bands, in r²SCAN, touch or overlap only slightly, and that functional can close a real gap.", "Spin–orbit coupling takes the ground state's density of states at the Fermi level from 0.09 to 0.12 per eV per atom."]}}